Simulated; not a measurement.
{"formula": "CdAl4Sb4S", "space_group": "R3m", "property": "point defect", "of": {"defect": "Er on Cd's site"}, "method": {"name": "r²SCAN+rVV10 supercell at one k-point, searched from several starting structures in PBEsol, corrected for its size, and set against HSE06's band edges, with the 4f electrons of Er held in the core, as many as Er³⁺ has", "program": "VASP 6.6.1, with our DFT code for the band edges and the permittivity, and pydefect 0.10.1 for the correction", "known_error": "This sort of defect wasn't checked systematically, but donors' levels deeper than 0.1 eV were 0.4 eV from measured ones on average, and anion vacancies' 0.6 eV; any level at which the 4f shell of Er gains or loses an electron is missing, and so is any charge that needs one; formation energies were 0.5 eV off for Schottky and Frenkel pairs, nearly all in halides, and a like calculation of neutral oxygen vacancies was 0.8 eV off."}, "notes": ["Charges from +1 to −1 were calculated, in a supercell of 70 atoms whose images lie 11.4 Å apart. There, at one mean-value k-point, away from Γ, VASP relaxed twelve defect structures with PBEsol, and then, with r²SCAN+rVV10, the best at each charge that the defect held. A relaxation stops, often at its first step in the second functional, once it is predicted to gain under 4 meV more in the first or 8 meV in the second, and that gain is counted. One that runs out of steps may have up to 50 meV left. The size correction (after Kumagai and Oba) uses a static permittivity of 11.3.", "The 4f electrons of Er are held in the core, so any band edge, level or trapping that they would bring is left out.", "The remaining notes are on the crystal's structure and ground state.", "Without spin–orbit coupling, a narrow gap in r²SCAN+rVV10 of a compound of Sb, Te, Hg or Tl can be too wide as well as too narrow.", "With spin–orbit coupling a gap in r²SCAN+rVV10 is usually too narrow, so it needn't be nearer the real one than the gap without."], "caution": "Some of these results are doubtful; see the notes after them.", "structure": {"cell": {"a": 4.325, "c": 52.529}, "sites": [["Cd", "3a", 0, 0, 0], ["Al", "3a", 0, 0, 0.1961], ["Al", "3a", 0, 0, 0.3936], ["Al", "3a", 0, 0, 0.5973], ["Al", "3a", 0, 0, 0.7948], ["Sb", "3a", 0, 0, 0.1452], ["Sb", "3a", 0, 0, 0.5465], ["Sb", "3a", 0, 0, 0.744], ["Sb", "3a", 0, 0, 0.9475], ["S", "3a", 0, 0, 0.3504]], "relaxed_in": "r²SCAN+rVV10", "starting_structure": "a calculated one, made by putting other elements into a structure from the Materials Project or the Crystallography Open Database and relaxing it with the learned potential PET-OMat"}, "values": {"host_band_gap_eV": 1.34, "stable_charges": [1, -1], "further_charges_may_be_stable": true, "transition_levels": [{"charges": "+1/-1", "above_valence_band_eV": 1.3, "below_conduction_band_eV": 0.04}], "formation_energy_with_fermi_level_at_valence_band_top_eV": {"+1": 0.74, "-1": 3.35}, "formation_energy_with_fermi_level_in_mid_gap_eV": 1.41, "growth_for_these_energies": {"favours_the_defect": "most", "chemical_potentials_from_elements_at_0_K_eV": {"Er": -3.23, "Cd": 0.0}, "in_equilibrium_with": ["the phases into which the crystal would decompose, in its place", "solid Al₂S₃ from the Materials Project", "solid AlSb from the Materials Project", "solid CdSb from the Materials Project", "solid Er₃Al₅S₁₂ from Alexandria"]}}, "ground_state": {"method": "r²SCAN+rVV10", "program": "our DFT code", "energy_above_hull_meV_per_atom": 16, "magnetic_order": "none"}, "notes_on_the_results": {"notes": ["Aligned by the mean electrostatic potential, HSE06's valence-band top lies 0.20 eV below r²SCAN+rVV10's, and its conduction-band bottom 0.18 eV above r²SCAN+rVV10's, whose gap is 0.97 eV with the supercell's settings. These values leave out spin–orbit coupling, which narrows the ground state's gap by 0.20 eV. Unless it is said below, a deep level stays put while those edges move, so its depth changes by that edge's shift.", "The level (+1/−1) takes more than one electron at once, but there the charge 0 lies 0.02 eV higher by a hydrogen-like estimate, so near that a negative U isn't shown.", "At a charge of +1, it has 3 S at 2.63 Å and 1 Sb at 3.01 Å, where Cd had 3 S at 2.65 Å and 1 Sb at 2.76 Å, and lies 0.5 Å off the site. At a charge of −1, it has 3 S at 2.62 to 2.72 Å, 1 Sb at 3.02 Å and 1 Cd at 3.17 Å, where Cd had 3 S at 2.65 Å and 1 Sb at 2.76 Å, and lies 0.4 Å off the site, and one Cd atom has moved 1.1 Å towards the defect's site.", "These energies put the crystal 16 meV per atom above its competing phases of other formulas, which is within the functional's error, so it is taken as level with them, which narrows the chemical potentials' range or fixes them.", "The level (+1/−1) lies so near the conduction-band bottom that the charge −1 may not be stable. This Er has its usual valence at a charge of +1, so at −1 the last electrons may be trapped on the host's atoms beside it. Only the nearest neighbours are listed, so longer bonds may be left out."]}, "run_times": {"this_property": ["Our DFT code, r²SCAN single point, 2 runs (10 atoms): 10 s (49 k-points) and 15 s (169 k-points) on 4 vCPUs (AMD EPYC).", "Our DFT code, r²SCAN single point with band energies, 2 runs (10 atoms, 49 k-points): 8 s (bands at 3 k-points) and 13 s (bands at 28 k-points) on 4 vCPUs (AMD EPYC).", "Our DFT code, HSE06 single point (10 atoms, 64 k-points): 55 s on 16 vCPUs (Intel Xeon).", "Our DFT code, r²SCAN single point with band energies (10 atoms, 100 k-points, bands at 4 k-points): 16 s on 4 vCPUs (Intel Xeon Platinum 8124M).", "Our DFT code, r²SCAN DFPT Γ-point phonons, permittivity and Born charges with their ground state (10 atoms, 100 k-points, 200-point k-mesh for the density and further k-points of its own for the field's response): 5.7 min on 4 vCPUs (Intel Xeon 6975P-C).", "pydefect, finite-size charge corrections, 15 runs: 2 to 4 s each on 4 vCPUs, summing to 44 s.", "Its runs, timed or not, include those on the perfect crystal, and any on an element, but not those behind its hull of competing phases."]}}